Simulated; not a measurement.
{"formula": "Ba2In2O5", "space_group": "I-42m", "property": "orbital make-up of the electronic states", "method": {"name": "r²SCAN, with Löwdin's projections of the states", "program": "our DFT code", "known_error": "In our tests on 61 crystals, our DFT code and VASP agreed within 0.05 eV on a centre and 1 point on a share nine times in ten, but another choice of orbitals often changes a share by 10 to 60% of itself, and typically moves a centre by 0.1 eV, or by 0.3 for an early metal's d and 0.7 for a metal's p."}, "notes": ["Our DFT code projects the states on free atoms' orbitals, made orthogonal by Löwdin's method, and our own script averages over energy, so counts and shares are approximate.", "A shell's centre is the mean energy of the middle 80% of its filled states, over all its element's atoms, and its marks are the means around their 10% and 90% points. Its count includes its share of the bonds, so a formally empty shell has one too.", "What a shell has below the lowest energy that is counted, as in the 2s bands of N, O and F, is left out, so its count can be short.", "Energies are from the valence-band top, and states are counted down to −12 eV, or −17 for Ba 5p and In 5s. A shell may have gaps between its marks, so its centre is a mean and needn't be a level. Weight in a distant band can pull a mark far out, and the centre too.", "The shares of the highest filled and the lowest empty state are means over any states that are degenerate with them. Those within 0.3 eV can differ, since a flatter band nearby can outweigh that state.", "The empty d shell of Ba is projected on for the shares, and not for the counts.", "The d shell of Ba is wide enough to take in part of the neighbours' states, so its weight in the filled states can be too high.", "These states are calculated without spin–orbit coupling, which would split Ba 5p and In 5p.", "The remaining notes are on the crystal's structure and ground state.", "The gap of an oxide of Zn, Cd, In or tetravalent Sn in r²SCAN is often half the real one."], "caution": "Some of these results are doubtful; see the notes after them.", "values": {"filled_shells": {"Ba 5p": {"electrons_per_atom": 5.8, "centre_eV": -10.65, "lower_mark_eV": -10.9, "upper_mark_eV": -9.9}, "In 5s": {"electrons_per_atom": 0.6, "centre_eV": -4.56, "lower_mark_eV": -5.9, "upper_mark_eV": -2.8}, "In 5p": {"electrons_per_atom": 0.8, "centre_eV": -2.47, "lower_mark_eV": -5.5, "upper_mark_eV": -1.2}, "O 2p": {"electrons_per_atom": 5.1, "centre_eV": -1.38, "lower_mark_eV": -3.7, "upper_mark_eV": -0.4}}, "shares_within_0.3_eV_of_the_valence_band_top_percent": {"O 2p": 93, "Ba 5d": 2, "the rest": 4}, "shares_within_0.3_eV_of_the_conduction_band_bottom_percent": {"In 5s": 23, "O 2p": 17, "Ba 5d": 8, "In 5p": 2, "the rest": 51}, "shares_of_the_highest_filled_state_percent": {"O 2p": 94, "Ba 5d": 3, "the rest": 4}, "shares_of_the_lowest_empty_state_percent": {"In 5s": 23, "O 2p": 15, "Ba 5d": 7, "the rest": 55}}, "structure": {"cell": {"a": 5.813, "c": 9.261}, "sites": [["Ba", "4c", 0, 0.5, 0], ["In", "4e", 0, 0, 0.2228], ["O", "2a", 0, 0, 0], ["O", "8i", 0.2252, 0.2252, 0.3172]], "relaxed_in": "r²SCAN", "starting_structure": "a calculated one from the Alexandria database"}, "ground_state": {"method": "r²SCAN", "program": "our DFT code", "energy_above_hull_meV_per_atom": 71, "magnetic_order": "none"}, "notes_on_the_results": {"notes": ["The highest energy at which Ba 5p holds most of the states is −10.31 eV, and the next band begins 4.40 eV above that.", "The rest of the states lies in shells that aren't named, such as most elements' outer s, or in no orbital, as between the atoms. At the conduction-band bottom it is so large that the named shells are a poor description. Most metals' empty p shells aren't projected on, so their neighbours' counts and shares take in part of that weight.", "The remaining notes are on the crystal's structure and ground state.", "Another structure of this formula, one from the Materials Project in space group Ima2, lies 70 meV per atom below the crystal."]}, "run_times": {"this_property": ["Our DFT code, r²SCAN single point with density of states, 2 runs (9 atoms, 6×6×6 k-mesh, 12×12×12 k-mesh for the density of states): 17 to 19 s each on 16 vCPUs (AMD EPYC).", "Of these, the runs added for the analysis of the shells (methods run: r²SCAN) used 4.5 vCPU-minutes.", "Of these, the runs added for the analysis of the band edges (methods run: r²SCAN) used 5.1 vCPU-minutes.", "A calculation may also rest on runs that weren't added for it."]}}